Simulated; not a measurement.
{"formula": "Zr2Rh6B", "space_group": "Fm-3m", "property": "orbital make-up of the electronic states", "method": {"name": "r²SCAN, with Löwdin's projections of the states", "program": "our DFT code", "known_error": "In our tests on 61 crystals, our DFT code and VASP agreed within 0.05 eV on a centre and 1 point on a share nine times in ten, but another choice of orbitals often changes a share by 10 to 60% of itself, and typically moves a centre by 0.1 eV, or by 0.3 for an early metal's d and 0.7 for a metal's p."}, "notes": ["Our DFT code projects the states on free atoms' orbitals, made orthogonal by Löwdin's method, and our own script averages over energy, so counts and shares are approximate.", "A shell's centre is the mean energy of the middle 80% of its filled states, over all its element's atoms, and its marks are the means around their 10% and 90% points. Its count includes its share of the bonds, so a formally empty shell has one too.", "Energies are from the Fermi level, and states are counted down to −12 eV, or −17 for Zr 4d and B 2p. A shell may have gaps between its marks, so its centre is a mean and needn't be a level. Weight in a distant band can pull a mark far out, and the centre too.", "Densities of states are of both spins, and are converged to about 5%, except beside narrow peaks and in dips. Those at the Fermi level are averaged over about 0.1 eV, so beside a steep edge they take in its tail.", "The rest of the states lies in shells that aren't named, such as most elements' outer s, or in no orbital, as between the atoms. Most metals' empty p shells aren't projected on, so their neighbours' counts and shares take in part of that weight."], "structure": {"cell": {"a": 8.015}, "sites": [["Zr", "8c", 0.25, 0.25, 0.25], ["Rh", "24e", 0.2571, 0, 0], ["B", "4a", 0, 0, 0]], "relaxed_in": "r²SCAN", "starting_structure": "a calculated one, made by putting other elements into a structure from the Materials Project or the Crystallography Open Database and relaxing it with the learned potential PET-OMat"}, "values": {"filled_shells": {"Zr 4d": {"electrons_per_atom": 2.8, "centre_eV": -2.95, "lower_mark_eV": -5.1, "upper_mark_eV": -0.9}, "Rh 4d": {"electrons_per_atom": 8.2, "centre_eV": -2.91, "lower_mark_eV": -5.1, "upper_mark_eV": -1.1}, "B 2p": {"electrons_per_atom": 2.4, "centre_eV": -4.96, "lower_mark_eV": -6.3, "upper_mark_eV": -1.6}}, "states_at_the_fermi_level_per_eV_per_atom": 0.66, "mean_states_per_eV_per_atom_in_ranges_from_the_fermi_level": {"−1.5 to 0 eV": 0.85, "−0.3 to 0 eV": 0.54, "0 to 0.3 eV": 0.72, "0 to 1.5 eV": 0.24}, "shares_at_the_fermi_level_percent": {"Rh 4d": 88, "Zr 4d": 5, "B 2p": 1, "the rest": 6}, "states_at_the_fermi_level_per_eV_per_atom_of_its_element": {"Zr 4d": 0.14, "Rh 4d": 0.88, "B 2p": 0.082}}, "ground_state": {"method": "r²SCAN", "program": "our DFT code", "energy_above_hull_meV_per_atom": 0, "magnetic_order": "none"}, "notes_on_the_results": {"notes": ["Within 1.5 eV of the Fermi level the density of states, per eV and atom and averaged over about 0.1 eV, is highest (1.79) at the lower end of that range. Within 1.5 eV of the Fermi level it is lowest (0.016) at +1.20 eV."]}, "run_times": {"this_property": ["Our DFT code, r²SCAN single point with density of states (9 atoms, 8×8×8 k-mesh, 14×14×14 k-mesh for the density of states): 24 s on 4 vCPUs (AMD EPYC)."]}}